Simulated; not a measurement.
{"material": "amorphous In₇Se₆₉Te₂₄", "family": "selector and phase-change alloys", "design": {"base": "Se", "second": "Te", "second_percent": 24, "third": "In", "third_percent": 7, "fourth": null, "fourth_percent": 0}, "nominal_atomic_percent": {"In": 7.0, "Se": 69.0, "Te": 24.0}, "method": "One cell of this glass. A learned potential (a NEP) made a melt of about 100 atoms at 1400 K. The DFT code then cooled it on r²SCAN+rVV10's own forces, from 1200 to 300 K at 14 K/ps under 0.3 GPa, at Γ, with large-core PAW datasets, a cutoff of 300 eV, a smearing of 0.15 eV, steps of 10 fs and a loose convergence of the electrons. It then relaxed the atoms and the volume at 0 K, with its usual datasets. One cell's values scatter about the glass's. The load was chosen to bring six trial glasses near their measured densities when a learned potential cooled them. So fast a quench leaves more disorder than a real glass has, and the composition may really crystallise or unmix. The DFT code calculated the cells in r²SCAN+rVV10 at Γ, without spin. A cell counts as relaxed if no force is over 0.15 eV/Å. A learned potential proposes how the ions follow a strain or a field, and directions in which it slides are pinned. That can leave one cell's modulus a fifth too high. The moduli are Voigt's averages, an upper bound. Neighbours are counted within 0.4 Å of the sum of their covalent radii but not across four-membered rings, and their means are over the atoms. The mean bond length averages each kind of bond's median. The formation energy is from the elements' crystals, in the same build and at the same cutoff but on their own k-meshes, with no correction. The electrons' responses are plain r²SCAN's. ε∞ and the Born charges are by perturbation theory, on a shifted 2×2×2 mesh. The spectrum is the DFT code's, of independent electrons on a 2×2×2 mesh, with the empty bands raised by HSE06's shift. Tauc's line is fitted where α is 100,000 to 400,000 per cm. The index is at 1550 nm, from that spectrum alone. The index leaves out the defects' absorption, below the Tauc gap or under 0.25 eV in r²SCAN. From that cut up to the foot of the range of Tauc's fit, or to 0.2 eV above the cut if that is higher, ε₂ is capped by a curve of Tauc's form, (1 − cut/E)², which is scaled to meet the spectrum there, so that ε₂ falls to zero with no step. That shape is a choice. The cut, and the share of ε₂ that the cap keeps, are the whole glass's. A nearly gapless cell's index can be a fifth from the others'. In plain r²SCAN this cell's gap is 0.88 eV at Γ, but 0.78 eV on the spectrum's mesh, so a gap at Γ overstates its band gap.", "check_against_measurements": "None of these values has been checked against measurements.", "atoms_in_the_cell": {"In": 6, "Se": 68, "Te": 24}, "density_g_per_cm3": 4.776, "youngs_modulus_gpa": null, "mean_coordination": 2.306, "mean_bond_length_angstrom": 2.544, "formation_energy_ev_per_atom": 0.004, "static_dielectric_constant": 15.812, "refractive_index": 3.114, "tauc_gap_ev": 1.041, "bulk_modulus_gpa": null, "shear_modulus_gpa": null, "electronic_dielectric_constant": 9.537, "hse06_gap_between_levels_at_gamma_ev": 1.299, "failures": [], "structure_relaxed_by_dft": {"cubic_cell_side_angstrom": 14.692, "positions_angstrom": {"In": [[9.984, 3.497, 12.995], [13.752, 7.531, 4.24], [9.723, 7.678, 9.677], [5.64, 10.358, 4.359], [11.973, 5.326, 7.492], [4.03, 14.44, 8.977]], "Se": [[14.597, 8.678, 8.284], [11.968, 13.36, 6.635], [10.34, 8.884, 12.02], [10.363, 5.666, 3.941], [1.003, 9.132, 4.958], [8.105, 0.873, 0.231], [12.083, 6.396, 10.112], [3.975, 5.666, 12.912], [8.122, 4.972, 4.466], [12.325, 7.884, 6.468], [9.177, 7.143, 1.302], [5.978, 1.282, 9.712], [4.474, 1.076, 0.001], [11.828, 4.236, 5.019], [4.835, 3.274, 9.029], [6.837, 12.127, 13.317], [12.334, 14.392, 12.41], [13.702, 14.107, 3.074], [5.008, 8.8, 11.22], [8.842, 10.666, 2.349], [14.596, 8.144, 13.933], [9.789, 13.899, 0.392], [3.363, 10.93, 13.728], [2.324, 13.127, 10.567], [13.081, 8.598, 10.104], [9.872, 9.78, 7.889], [9.772, 1.401, 3.745], [9.266, 5.951, 7.524], [14.591, 5.179, 3.595], [2.797, 1.822, 11.541], [2.628, 5.846, 8.852], [6.476, 12.741, 3.744], [12.132, 8.352, 2.365], [11.78, 0.333, 14.574], [1.263, 7.249, 12.234], [4.829, 9.333, 2.115], [10.946, 3.644, 0.732], [5.327, 7.628, 13.191], [14.6, 4.402, 14.419], [7.92, 13.732, 10.441], [12.282, 11.474, 0.566], [2.967, 10.004, 11.616], [8.152, 1.658, 12.722], [0.363, 14.134, 9.927], [8.596, 12.754, 4.795], [2.318, 1.418, 13.912], [7.717, 10.816, 7.964], [11.917, 3.114, 11.268], [2.623, 1.341, 7.452], [6.516, 8.223, 5.649], [10.893, 2.387, 7.803], [5.332, 12.893, 7.293], [9.33, 13.518, 8.57], [6.259, 8.956, 7.903], [3.622, 0.215, 3.564], [10.807, 1.457, 9.973], [5.371, 3.213, 0.426], [0.689, 1.829, 10.745], [13.308, 11.693, 7.617], [14.233, 3.958, 7.851], [6.021, 2.015, 3.793], [4.617, 12.868, 13.279], [5.567, 3.937, 12.871], [7.206, 11.484, 11.059], [8.617, 4.206, 9.42], [8.977, 5.947, 12.905], [7.018, 6.228, 0.868], [5.025, 3.816, 4.913]], "Te": [[14.186, 11.142, 5.168], [1.342, 5.279, 6.653], [1.046, 14.115, 7.096], [1.555, 8.366, 1.203], [11.262, 10.618, 3.25], [9.178, 9.422, 0.144], [6.376, 4.042, 7.154], [3.632, 11.3, 6.353], [2.101, 5.981, 2.443], [1.897, 2.081, 3.889], [2.375, 8.381, 8.808], [12.398, 5.672, 0.174], [2.137, 12.969, 4.466], [12.968, 11.864, 12.627], [0.257, 4.875, 11.981], [14.495, 12.126, 1.639], [8.822, 0.143, 6.205], [9.838, 7.997, 5.731], [7.557, 6.019, 10.81], [13.158, 1.099, 6.937], [10.263, 11.397, 11.792], [5.523, 6.975, 2.786], [8.253, 3.019, 2.705], [14.673, 1.514, 1.995]]}}, "notes_on_the_results": {"why_null": "Values of youngs_modulus_gpa, bulk_modulus_gpa and shear_modulus_gpa that aren't known to be sound are left out."}, "run_times": ["melt and quench on a learned NEP in LAMMPS, and an anneal on PET-MAD-S 1.6, of which only 4 hot melts are used here, 6 runs (98 to 102 atoms): 703 to 1,105 s each on 4 vCPUs (AMD EPYC, Intel Xeon).", "r²SCAN+rVV10 dynamics in the DFT code, for one of a quench's four stages, 16 runs (98 to 102 atoms): 197 to 259 s each on one H100.", "r²SCAN+rVV10 relaxation, 4 runs (98 to 102 atoms): 144 to 419 s each on 8 vCPUs (AMD EPYC).", "r²SCAN optical spectrum and HSE06 levels in the DFT code, 4 runs (98 to 102 atoms): 137 to 185 s each on 16 vCPUs (AMD EPYC).", "r²SCAN+rVV10 elastic constants in the DFT code, with the ions' moves proposed by the learned potential PET-MAD-S 1.6, 4 runs (98 to 102 atoms): 251 to 414 s each on 16 vCPUs (AMD EPYC, Intel Xeon).", "r²SCAN response to a field in the DFT code, 4 runs (98 to 102 atoms): 22 to 27 s each on one H100.", "r²SCAN+rVV10 force constants in the DFT code, along moves proposed by the learned potential PET-MAD-S 1.6, 4 runs (98 to 102 atoms): 159 to 769 s each on 16 vCPUs (AMD EPYC, Intel Xeon)."]}